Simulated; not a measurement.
{"formula": "CdIn2Se4", "space_group": "P-42m", "property": "electric field gradients and quadrupole couplings", "method": {"name": "r²SCAN+rVV10", "program": "dft", "known_error": "In our tests on 74 crystals, 83 quadrupole couplings of various elements lay typically 10% from the measured ones, and within 25% four times in five, though small ones can be far off."}, "notes": ["The gradients are for atoms at rest. Vzz is the tensor's principal value of largest size. A coupling is the size of eQVzz/h, for the isotope's tabulated quadrupole moment Q (Stone, IAEA, INDC(NDS)-0833, 2021).", "Spin–orbit coupling is left out, which can move the gradients at and beside In. In our tests it moved some heavy elements' by next to nothing, and Bi's in Bi₂Se₃ by over half.", "The remaining notes are on the crystal's structure and ground state.", "The gap in r²SCAN+rVV10 is typically 20 to 30% too narrow, by our tests."], "structure": {"cell": {"a": 5.797, "c": 5.953}, "sites": [["Cd", "1a", 0, 0, 0], ["In", "2f", 0.5, 0, 0.5], ["Se", "4n", 0.2747, 0.2747, 0.2323]], "relaxed_in": "r²SCAN+rVV10", "starting_structure": "a calculated one from the Materials Project"}, "values": {"sites": {"Cd": {"Vzz_1e21_V_per_m2": 0.4, "asymmetry": 0.0}, "In": {"Vzz_1e21_V_per_m2": 2.27, "asymmetry": 0.51, "Vzz_axis": "at right angles to c", "isotope": "115In", "quadrupole_coupling_size_MHz": 42.3, "highest_NQR_line_MHz": 6.91}, "Se": {"Vzz_1e21_V_per_m2": -15.9, "asymmetry": 0.55}}}, "ground_state": {"method": "r²SCAN+rVV10", "program": "dft", "energy_above_hull_meV_per_atom": 0, "magnetic_order": "none"}, "notes_on_the_results": {"notes": ["By Löwdin's projections, In's p orbital along the axis of Vzz holds 0.54 electrons, and the two across it 0.53 each on average. These counts move charge from anions to cations, so they compare only between sites with like neighbours, and to about 0.03 electron. In our tests an imbalance of under 0.2 electron followed the gradient poorly."]}, "run_times": {"this_property": ["r²SCAN+rVV10 single point with electric field gradients (7 atoms, 200 k-points): 9 s on 4 vCPUs (AMD EPYC).", "r²SCAN+rVV10 single point (7 atoms, 200 k-points): 9 s on 4 vCPUs (AMD EPYC).", "Together these used 72 vCPU-seconds."]}}